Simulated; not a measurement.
{"material": "amorphous SiO₂/largely crystalline HfO₂ with an oxide layer of 50% Ra and 50% Th", "family": "dipole layers between amorphous silica and largely crystalline hafnia", "design": {"dopant": "Ra", "codopant": "Th", "share": 50}, "added_cations_1e14_per_cm2": {"Ra": 3.63, "Th": 3.63}, "method": "Learned potentials made this structure. NEP89 quenched the two films, and PET-MAD relaxed them, and then, with every mass set to 25 u, melted the middle of the stack at 5000 K, held it at 3200 K for 4.5 ps, cooled it to 1400 K in 9 ps and then to 100 K, and relaxed it. r²SCAN at 500 eV (PAW, Γ point, dipole correction) then relaxed it for up to 12 steps, towards 0.12 eV/Å. Atoms tagged 0 stayed where the potentials put them, and those tagged 2 moved as one body. The undoped stacks' and crystalline oxides' values were calculated beforehand in the DFT code, with the same PAW files. A threshold shift is the vacuum step of a blank, which is the same stack with a layer of HfO₂, less this stack's.", "check_against_measurements": "This method missed its check: for six elements, differences between mean shifts were 0.32 V off, where 0.25 was allowed and predicting no change gives 0.44. That supports a large change's direction, and not its size. The other quantities are unchecked. No measured shift was compared for Ra. No measured shift was compared for Th.", "limits": "There is no silicon channel, gate metal or fixed charge, and the layer was put at the interface by hand. The potentials have no explicit long-range electrostatics. PET-MAD's energies favour large dipoles more than r²SCAN's do, so it probably exaggerates differences between layers. The slab's free faces can set its gap. The melt's height is fixed by an assumed volume for each oxide, which the added thickness mostly repeats.", "note": "This is one small glass. Its step scatters from glass to glass by 0.6 to 1.2 V, depending on the layer, so only the mean of many is a prediction. A state's shares are as the DFT code divides it among the atoms, and another division would give other shares.", "zero_of_the_shifts": "The blank only adds HfO₂ to HfO₂, which should shift nothing, yet its vacuum step lies 0.26 ± 0.05 V from that of the stack with no layer, for an unknown cause. So the zero of these shifts is unsure by about that much, and those from the blank were mostly more negative than the measured ones.", "threshold_shift_of_all_cells_V": {"mean": -0.759, "standard_error": 0.076, "cells": 128, "mean_from_the_stack_with_no_layer": -0.494}, "r2SCAN": {"vacuum_step_hafnia_less_silica_eV": -2.126, "slab_gap_eV": 3.166, "highest_filled_state_shares": {"O": 0.95, "Si": 0.04, "Hf": 0.0, "Ra": 0.01, "Th": 0.0}, "lowest_empty_state_shares": {"O": 0.4, "Si": 0.0, "Hf": 0.59, "Ra": 0.0, "Th": 0.0}, "threshold_shift_V": 0.518, "largest_force_left_eV_per_angstrom": 0.159, "dopants": {"Ra": {"effective_coordination_number": 5.73, "oxygen_bond_angstrom": 2.798, "share_of_its_oxygens_on_Si": 0.45, "share_of_its_oxygens_on_Hf": 0.55}, "Th": {"effective_coordination_number": 5.59, "oxygen_bond_angstrom": 2.34, "share_of_its_oxygens_on_Si": 0.44, "share_of_its_oxygens_on_Hf": 0.44}}, "Si_O_Si_bridges": 42, "oxygens_on_one_Si": 12, "O_O_bonds": 0}, "structure_from_the_learned_potentials": {"cell_angstrom": [10.5, 10.5, 30.0], "elements": "O O O Si O Si O Si O O O Si Si O Si O Si O O Si O O O Si Si O O O Si Si O Si O Si O Si O Si O Si O O Si O Si O O O O Si O O O O O O O O O O Si O Si O Si O O O O O Si O Hf Hf O Hf O O O O O O Hf O Hf Hf O Hf O Hf O O O O O Hf Hf Hf O O Hf O Hf O O O O Hf Hf O O O Hf O O O Hf O O Hf O O O Hf O O O O O O Hf O Hf O O O Hf O O Hf O O Hf O Ra O O O O O Ra O O Th O O O Th O Th Ra Th Ra O", "tags": "11101001101000111110100100000011100101010110010010110101001111001000111022211212212212111122111211121212112121212212112221222121211121221212122111111111111111111111", "positions_angstrom": [[2.669, 6.029, 10.128], [7.989, 9.617, 14.416], [4.786, 0.146, 9.935], [3.048, 6.274, 8.542], [5.902, 5.786, 9.984], [3.704, 4.766, 6.077], [3.866, 1.414, 7.588], [6.461, 9.206, 14.061], [9.404, 3.472, 13.893], [5.513, 8.206, 5.463], [6.357, 7.686, 14.734], [8.765, 9.824, 6.395], [5.03, 0.634, 8.404], [2.208, 0.648, 5.639], [0.675, 7.232, 13.483], [10.448, 10.422, 12.562], [5.652, 7.161, 9.091], [7.564, 6.818, 11.65], [8.796, 1.779, 9.79], [8.962, 6.721, 6.586], [3.645, 8.325, 11.377], [8.94, 5.704, 7.866], [10.147, 10.12, 5.551], [5.019, 7.207, 15.562], [7.987, 1.631, 8.382], [7.657, 6.452, 5.616], [0.04, 3.918, 9.023], [5.44, 9.821, 7.513], [5.764, 9.775, 5.906], [8.961, 4.293, 8.663], [6.135, 8.979, 12.497], [7.094, 8.354, 11.35], [0.83, 1.39, 9.552], [3.611, 1.467, 5.987], [2.461, 5.691, 5.474], [3.635, 9.905, 10.839], [8.666, 0.412, 7.585], [9.933, 9.256, 11.574], [1.766, 6.825, 7.721], [1.036, 10.284, 9.214], [6.324, 6.992, 7.66], [8.155, 4.627, 9.983], [3.218, 6.739, 11.527], [6.371, 1.542, 8.455], [6.106, 6.777, 6.054], [0.116, 6.024, 14.429], [8.414, 3.063, 7.733], [5.112, 5.533, 5.651], [2.958, 10.221, 16.448], [1.471, 6.856, 6.112], [6.328, 8.355, 9.932], [2.467, 9.906, 9.76], [4.819, 0.511, 5.311], [4.337, 5.832, 12.208], [8.879, 8.308, 6.991], [8.088, 1.753, 12.71], [3.632, 4.993, 7.698], [3.628, 3.132, 5.665], [8.345, 9.333, 11.322], [5.433, 7.789, 17.083], [7.158, 5.397, 10.987], [5.313, 10.137, 14.731], [1.202, 9.896, 6.057], [1.726, 8.403, 5.578], [8.657, 3.234, 12.442], [1.096, 9.805, 7.662], [4.09, 7.516, 8.741], [7.354, 10.024, 5.578], [0.004, 9.384, 10.062], [10.034, 3.133, 11.492], [10.264, 2.531, 9.98], [10.402, 6.494, 5.845], [4.121, 9.48, 24.255], [9.378, 9.475, 24.267], [5.268, 0.727, 24.689], [3.405, 9.71, 20.531], [2.422, 3.477, 18.558], [0.342, 2.475, 22.871], [4.258, 1.079, 20.847], [5.593, 5.979, 22.87], [5.264, 4.23, 24.684], [7.803, 9.991, 18.543], [4.117, 5.976, 24.255], [8.124, 2.475, 22.684], [8.718, 1.289, 17.716], [1.459, 0.727, 23.153], [7.072, 3.984, 21.035], [0.747, 4.482, 19.026], [7.802, 2.447, 19.121], [8.3, 6.307, 20.513], [0.345, 9.477, 22.872], [8.119, 5.979, 22.684], [4.744, 5.62, 15.572], [1.704, 6.174, 19.513], [4.312, 3.789, 20.591], [1.454, 7.726, 23.149], [9.754, 4.53, 15.593], [5.821, 2.35, 20.366], [6.783, 7.859, 20.966], [2.828, 0.732, 24.628], [8.029, 9.596, 20.489], [0.021, 7.721, 24.682], [3.301, 5.66, 20.548], [5.264, 7.727, 24.686], [0.063, 2.425, 19.354], [1.688, 0.768, 21.148], [8.082, 0.727, 24.646], [5.48, 7.578, 19.208], [4.118, 2.476, 24.257], [9.45, 0.546, 20.62], [2.867, 5.974, 22.666], [1.041, 8.452, 14.505], [1.455, 4.225, 23.15], [2.873, 9.488, 22.668], [3.988, 7.667, 20.728], [5.599, 9.48, 22.876], [8.943, 2.732, 20.694], [7.413, 1.134, 16.318], [2.824, 4.228, 24.624], [9.376, 2.473, 24.267], [0.339, 5.974, 22.867], [9.301, 7.964, 20.207], [8.079, 7.728, 24.641], [6.709, 4.228, 23.166], [0.021, 4.224, 24.685], [2.452, 0.871, 18.866], [2.871, 2.475, 22.666], [0.475, 5.09, 17.144], [2.825, 7.729, 24.618], [1.716, 4.133, 21.036], [0.621, 0.11, 19.538], [8.145, 5.3, 16.173], [9.373, 5.973, 24.266], [4.741, 9.48, 19.014], [8.078, 4.226, 24.64], [8.128, 9.485, 22.685], [2.751, 2.418, 20.365], [0.025, 0.724, 24.688], [1.697, 8.977, 19.75], [6.713, 0.728, 23.17], [6.873, 0.748, 21.087], [5.598, 2.477, 22.877], [6.708, 7.728, 23.167], [9.841, 2.543, 16.433], [2.102, 7.628, 17.26], [1.983, 6.658, 12.656], [3.927, 2.171, 16.098], [3.391, 0.256, 12.182], [10.234, 7.82, 12.296], [1.263, 1.13, 14.748], [5.981, 4.333, 17.39], [3.678, 7.913, 15.024], [4.423, 5.954, 18.889], [2.789, 9.927, 14.158], [7.395, 4.294, 12.214], [10.438, 0.115, 17.616], [5.305, 1.982, 18.516], [9.397, 0.95, 14.246], [7.224, 6.43, 18.87], [5.151, 0.405, 16.963], [3.371, 4.284, 13.77], [1.854, 1.781, 16.832], [8.404, 7.871, 16.628], [9.533, 4.686, 20.24]]}, "structure_after_r2SCAN": {"cell_angstrom": [10.5, 10.5, 30.0], "elements": "O O O Si O Si O Si O O O Si Si O Si O Si O O Si O O O Si Si O O O Si Si O Si O Si O Si O Si O Si O O Si O Si O O O O Si O O O O O O O O O O Si O Si O Si O O O O O Si O Hf Hf O Hf O O O O O O Hf O Hf Hf O Hf O Hf O O O O O Hf Hf Hf O O Hf O Hf O O O O Hf Hf O O O Hf O O O Hf O O Hf O O O Hf O O O O O O Hf O Hf O O O Hf O O Hf O O Hf O Ra O O O O O Ra O O Th O O O Th O Th Ra Th Ra O", "tags": "11101001101000111110100100000011100101010110010010110101001111001000111022211212212212111122111211121212112121212212112221222121211121221212122111111111111111111111", "positions_angstrom": [[2.677, 6.021, 10.121], [8.052, 9.66, 14.402], [4.795, 0.138, 9.93], [3.048, 6.274, 8.542], [5.902, 5.764, 9.938], [3.704, 4.766, 6.077], [3.866, 1.414, 7.588], [6.537, 9.223, 14.024], [9.304, 3.464, 13.86], [5.513, 8.206, 5.463], [6.446, 7.702, 14.668], [8.765, 9.824, 6.395], [5.03, 0.634, 8.404], [2.208, 0.648, 5.639], [0.66, 7.22, 13.449], [10.443, 10.433, 12.474], [5.64, 7.155, 9.081], [7.554, 6.816, 11.632], [8.79, 1.774, 9.785], [8.962, 6.721, 6.586], [3.645, 8.295, 11.396], [8.94, 5.704, 7.866], [10.147, 10.12, 5.551], [5.118, 7.165, 15.481], [7.987, 1.631, 8.382], [7.657, 6.452, 5.616], [0.04, 3.918, 9.023], [5.44, 9.821, 7.513], [5.764, 9.775, 5.906], [8.961, 4.293, 8.663], [6.177, 9.012, 12.465], [7.103, 8.357, 11.315], [0.829, 1.382, 9.555], [3.611, 1.467, 5.987], [2.461, 5.691, 5.474], [3.658, 9.867, 10.843], [8.666, 0.412, 7.585], [9.934, 9.241, 11.516], [1.766, 6.825, 7.721], [1.052, 10.276, 9.212], [6.324, 6.992, 7.66], [8.18, 4.635, 9.996], [3.209, 6.67, 11.568], [6.371, 1.542, 8.455], [6.106, 6.777, 6.054], [-0.031, 6.073, 14.368], [8.414, 3.063, 7.733], [5.112, 5.533, 5.651], [3.082, 10.242, 16.399], [1.471, 6.856, 6.112], [6.316, 8.347, 9.915], [2.479, 9.905, 9.773], [4.819, 0.511, 5.311], [4.375, 5.787, 12.183], [8.879, 8.308, 6.991], [7.981, 1.744, 12.688], [3.632, 4.993, 7.698], [3.628, 3.132, 5.665], [8.353, 9.327, 11.237], [5.506, 7.776, 17.004], [7.144, 5.413, 10.947], [5.395, 10.174, 14.672], [1.202, 9.896, 6.057], [1.726, 8.403, 5.578], [8.598, 3.202, 12.405], [1.096, 9.805, 7.662], [4.09, 7.516, 8.741], [7.354, 10.024, 5.578], [0.017, 9.345, 10.011], [9.984, 3.101, 11.486], [10.261, 2.523, 9.973], [10.402, 6.494, 5.845], [4.168, 9.529, 24.185], [9.424, 9.524, 24.197], [5.314, 0.776, 24.619], [3.475, 9.725, 20.45], [2.384, 3.499, 18.459], [0.388, 2.524, 22.801], [4.279, 1.11, 20.808], [5.64, 6.028, 22.8], [5.31, 4.279, 24.614], [7.776, 10.058, 18.446], [4.164, 6.026, 24.185], [8.17, 2.525, 22.614], [8.806, 1.377, 17.676], [1.505, 0.776, 23.083], [7.091, 4.024, 20.985], [0.739, 4.533, 18.955], [7.786, 2.484, 19.064], [8.351, 6.394, 20.439], [0.391, 9.526, 22.802], [8.166, 6.028, 22.614], [4.941, 5.582, 15.44], [1.73, 6.2, 19.468], [4.334, 3.83, 20.501], [1.5, 7.775, 23.079], [9.769, 4.556, 15.531], [5.834, 2.385, 20.304], [6.83, 7.898, 20.909], [2.874, 0.781, 24.558], [8.04, 9.665, 20.377], [0.067, 7.771, 24.612], [3.337, 5.707, 20.458], [5.31, 7.777, 24.616], [-0.012, 2.485, 19.232], [1.68, 0.839, 21.081], [8.128, 0.777, 24.576], [5.534, 7.591, 19.091], [4.165, 2.526, 24.187], [9.471, 0.58, 20.523], [2.913, 6.023, 22.596], [1.036, 8.422, 14.5], [1.502, 4.274, 23.08], [2.919, 9.537, 22.597], [4.06, 7.695, 20.673], [5.645, 9.529, 22.806], [8.951, 2.792, 20.609], [7.477, 1.304, 16.287], [2.871, 4.278, 24.553], [9.422, 2.522, 24.197], [0.385, 6.023, 22.797], [9.343, 8.052, 20.138], [8.125, 7.777, 24.57], [6.756, 4.277, 23.096], [0.067, 4.273, 24.615], [2.444, 0.908, 18.809], [2.918, 2.524, 22.596], [0.336, 5.27, 17.164], [2.871, 7.778, 24.548], [1.738, 4.149, 20.97], [0.662, 0.097, 19.466], [8.131, 5.24, 16.069], [9.42, 6.022, 24.196], [4.814, 9.503, 18.953], [8.124, 4.276, 24.57], [8.174, 9.534, 22.615], [2.778, 2.451, 20.279], [0.072, 0.774, 24.617], [1.767, 8.995, 19.719], [6.76, 0.778, 23.1], [6.906, 0.792, 21.031], [5.644, 2.527, 22.806], [6.755, 7.778, 23.097], [9.987, 2.567, 16.361], [2.164, 7.578, 17.171], [1.969, 6.683, 12.653], [4.077, 2.173, 15.989], [3.456, 0.238, 12.182], [10.213, 7.824, 12.266], [1.293, 1.018, 14.708], [6.017, 4.321, 17.37], [3.771, 7.886, 14.982], [4.423, 6.009, 18.791], [2.849, 9.812, 14.121], [7.304, 4.266, 12.163], [10.458, 0.113, 17.566], [5.266, 1.974, 18.491], [9.472, 0.965, 14.184], [7.289, 6.472, 18.802], [5.291, 0.4, 16.914], [4.791, 3.725, 13.507], [1.987, 1.784, 16.713], [8.534, 7.813, 16.517], [9.554, 4.75, 20.205]]}, "run_times": ["melt and quench of 2 cells with the learned potential PET-MAD, 64 runs (164 atoms): 2,146 to 8,077 s each on 4 vCPUs (AMD EPYC, Intel Xeon).", "r²SCAN relaxation, 128 runs (164 atoms): 296 to 2,464 s each on 16 vCPUs (AMD EPYC, Intel Xeon).", "HSE06 single point, 4 runs (164 atoms): 992 to 1,272 s each on 16 vCPUs (Intel Xeon)."]}